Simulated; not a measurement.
{"property": "XPS core-level shifts at a defect", "host": "Hf₀.₅Zr₀.₅O₂ in hafnia's polar orthorhombic form, with Hf and Zr in alternate (001) planes", "formula": "HfZrO4", "space_group": "Pc", "defect": "Al on a site of Zr next to a vacancy of O", "symbol": "Al_Zr–v_O(+1)", "charge": 1, "series": ["Core-level shifts of Al in Hf₀.₅Zr₀.₅O₂ in hafnia's polar orthorhombic form, with Hf and Zr in alternate (001) planes", "Core-level shifts of the host's atoms around a guest on a site of Zr next to a vacancy of O in Hf₀.₅Zr₀.₅O₂ in hafnia's polar orthorhombic form, with Hf and Zr in alternate (001) planes"], "method": "Every value is calculated by DFT, and not measured, in the plane-wave PAW program VASP 6.6.1. The cell has 144 sites, on a lattice from r²SCAN in our DFT code, with one mean-value k-point, a cutoff of 410 eV and the PAW files Al_GW, Hf_sv_GW, O and Zr_sv. The start is the lowest state of this charge in an earlier search of many sites, shapes and spins, in r²SCAN and HSE06. Its relaxation is in the meta-GGA r²SCAN, as a closed shell. That state's bonds, charges and core levels are used to choose at most three atoms, within 5.5 Å of the defect. On that structure, r²SCAN, the screened hybrid HSE06 and the GGA PBEsol give each one's binding energy as the difference of two total energies (ΔSCF), without and with a whole core hole. Its electron leaves the cell, the valence electrons relax, and the atoms and the other core electrons are held. The hole has no spin, and there is no spin–orbit coupling. Such an energy holds a constant of the PAW file, so only its shift is given, from a reference in the same supercell. Our own code aligns each cell with the perfect one by its far atoms' core levels, and takes out the potential of a charged defect's images, as Kumagai and Oba's point charges (Phys. Rev. B 89, 195205) in the crystal's calculated static permittivity. Bader charges are from critic2, with the smooth valence density summed in the whole density's basins, so they can differ from all-electron ones. The warm-ups start from neutral atoms' density, which in a charged cell draws a harmless warning from VASP's mixer (BRMIX).", "definitions": "A positive shift is to a higher binding energy. It's that between two peaks of one sample, with one Fermi level, in the limit of few defects. A defect that moves the Fermi level also moves all the peaks together, which isn't counted. A charged defect's own potential is counted, with no screening by free carriers or by a nearby defect of the other sign. The initial-state part is from the Kohn–Sham core level in the ground state, and the screening part is the rest, which is negative where the electrons screen the hole better than at the reference. The final state is the one that an SCF with a closed shell reached, and there are no satellites, widths or intensities. Few atoms lie beside a dilute defect, so a shift doesn't show that its peak could be seen. A small v is a vacancy.", "lab_check": "This method missed its lab check, whose mark was a mean miss of 25%. On 36 shifts of a host's atom with one or two known bonds changed, r²SCAN's mean miss was 0.63 eV, or 56% of the measured shifts' mean size (59% in HSE06 and 52% in PBEsol). Of the 34 that were measured at 0.3 eV or more, it gave 33 the right sign and 1 almost no shift, but it gave the smaller shift of Si–H in silicon the wrong sign. All are lines of O, C, Si, Ge or As, so no metal's line was checked, and none was measured at a lone defect in a bulk crystal. They are of the same bond at a surface, at an interface or in a film, where its strain, screening and charge differ. Our shift was too large in 13 of the 14 where our defect was charged (mostly O–H), and too small in 15 of the 22 where it was neutral. On 6 shifts between two forms of a guest, mostly in heavily doped or implanted samples, r²SCAN's mean miss was 2.55 eV (89%), with every sign right. Most of that miss is from two shifts in SiO₂ between forms of opposite charge, which it made about 2.5 times too large.", "known_error": "In our tests in r²SCAN, a cell about twice as large moved 35 shifts at 16 charged defects by a mean 0.02 eV (1.5% of their mean size) and at most 0.08, and 12 shifts at 6 neutral ones by a mean 0.04 eV (6%) and at most 0.15, at a deep defect in silicon. A cutoff of 600 eV with harder PAW files for the light elements moved 20 shifts by a mean 0.01 eV (0.7%). Like atoms' core levels in the perfect cells differ by up to 0.04 eV, and mostly by under 0.01, so a shift of under 0.1 eV means little. Searching 61 defects again, with three times the random moves, found a lower state at 7 of their 183 stable charges (4%).", "notes": ["In our tests on a few gas molecules, the frozen core of this PAW file for Al put two Al 2p shifts a mean 0.15 eV (12%) off all-electron ΔSCF's in PySCF.", "In our tests on a few gas molecules, this PAW file for Hf, with its frozen core, made Hf 4f shifts from the HfO₂ molecule's line about 0.3 eV (19%) larger than all-electron ΔSCF's in PySCF."], "lines": [{"line": "Al 2p", "atom": "Al1", "which": "the defect's own Al", "neighbours_in_r²SCAN": "5 O at 1.82 to 1.95 Å", "Bader_charge_in_r²SCAN_e": 2.49, "against": "the line of Al_Hf(-1) in the same crystal", "shift_eV": {"r²SCAN": 0.19, "HSE06": 0.21, "PBEsol": 0.21}, "agreement_between_methods": "The three methods agree on the sign. They span 0.02 eV, or 10% of their mean size.", "parts_in_r²SCAN_eV": {"initial_state": 0.17, "screening": 0.02}, "alignment_and_images_included_in_r²SCAN_eV": 0.23, "reference_sites_in_r²SCAN": [{"neighbours": "6 O at 1.89 to 2.12 Å", "Bader_charge_e": 2.52}]}, {"line": "O 1s", "atom": "O4", "which": "the O whose bonds the defect changes most, or one of several such, which is on or near a site of its own, 1.9 Å from the nearest part of the defect", "neighbours_in_r²SCAN": "1 Al at 1.90 Å, 1 Zr at 2.10 Å and 1 Hf at 2.19 Å", "Bader_charge_in_r²SCAN_e": -1.44, "against": "the line of O on the same kind of site in the perfect crystal", "shift_eV": {"r²SCAN": 0.42, "HSE06": 0.41, "PBEsol": 0.38}, "shift_from_the_mean_line_of_all_its_sites_eV": {"r²SCAN": 0.2, "HSE06": 0.18, "PBEsol": 0.16}, "agreement_between_methods": "The three methods agree on the sign. They span 0.04 eV, or 10% of their mean size.", "parts_in_r²SCAN_eV": {"initial_state": 0.33, "screening": 0.09}, "alignment_and_images_included_in_r²SCAN_eV": 0.01, "reference_sites_in_r²SCAN": [{"share": 0.25, "neighbours": "2 Hf at 2.12 to 2.24 Å and 2 Zr at 2.15 to 2.26 Å", "Bader_charge_e": -1.34, "shift_from_the_mean_eV": 0.21}, {"share": 0.25, "neighbours": "2 Hf at 2.13 to 2.25 Å and 2 Zr at 2.13 to 2.26 Å", "Bader_charge_e": -1.34, "shift_from_the_mean_eV": 0.23}, {"share": 0.25, "neighbours": "2 Hf at 2.04 to 2.13 Å and 1 Zr at 2.17 Å", "Bader_charge_e": -1.32, "shift_from_the_mean_eV": -0.22}, {"is_this_atom's": true, "share": 0.25, "neighbours": "2 Zr at 2.04 to 2.16 Å and 1 Hf at 2.13 Å", "Bader_charge_e": -1.32, "shift_from_the_mean_eV": -0.22}]}, {"line": "Hf 4f", "atom": "Hf8", "which": "the Hf whose bonds the defect changes most, or one of several such, which is on or near a site of its own, 2.3 Å from the nearest part of the defect", "neighbours_in_r²SCAN": "6 O at 2.01 to 2.15 Å", "Bader_charge_in_r²SCAN_e": 2.62, "against": "the line of Hf in the perfect crystal", "shift_eV": {"r²SCAN": 0.25, "HSE06": 0.28, "PBEsol": 0.25}, "agreement_between_methods": "The three methods agree on the sign. They span 0.03 eV, or 12% of their mean size.", "parts_in_r²SCAN_eV": {"initial_state": 0.24, "screening": 0.01}, "alignment_and_images_included_in_r²SCAN_eV": 0.0, "reference_sites_in_r²SCAN": [{"neighbours": "7 O at 2.04 to 2.25 Å", "Bader_charge_e": 2.66}]}], "structure_in_r²SCAN": {"shape": "One Al lies 0.58 Å from a 7-fold site of Zr, with 5 O at 1.82 to 1.95 Å. A 3-fold site of O is empty, 2.53 Å from the Al. The empty site of O is of kind 4 of 4, which has 2 Zr at 2.04 to 2.16 Å and 1 Hf at 2.13 Å in the perfect crystal.", "largest_force_eV_per_Å": 0.03, "triplet_above_the_closed_shell_at_this_structure_and_k_point_eV": 4.38, "nearest_and_most_shifted_atoms": {"columns": "atom, x, y and z (Å from the defect's middle), Bader charge (e), and initial-state shift (eV; Al 2p, Hf 4f, O 1s and Zr 3d) from its own site in the perfect crystal, or for one of the defect's own atoms from its reference", "rows": ["Al1 -0.621 0.964 0.540 +2.49 +0.17", "O2 -1.607 2.114 1.556 -1.42 +0.16", "O3 0.927 1.730 1.298 -1.44 -0.11", "O4 -1.685 -0.258 -0.451 -1.44 +0.33", "O5 -0.807 -0.221 2.018 -1.42 -0.04", "O6 -1.197 2.095 -0.935 -1.43 -0.16", "O7 1.362 -2.983 -1.070 -1.36 +0.51", "Hf8 0.058 -2.048 -2.508 +2.62 +0.24", "Zr9 2.594 -1.981 0.294 +2.63 +0.09", "O10 3.142 -0.271 -0.587 -1.33 +0.21", "O11 1.771 -0.905 1.903 -1.32 +0.34", "O12 -1.219 -2.910 -1.097 -1.34 +0.27", "O13 1.787 -0.931 -3.059 -1.33 +0.15", "O14 1.476 1.841 -1.212 -1.29 -0.43", "O15 -0.766 -0.301 -3.072 -1.31 +0.17", "Hf16 -2.588 0.725 2.803 +2.65 +0.02", "O17 1.157 -3.372 -3.615 -1.33 +0.30", "O18 -1.484 -2.966 -3.627 -1.33 +0.38", "O19 3.832 -2.994 1.520 -1.32 +0.41", "Hf20 2.748 -4.300 -2.327 +2.66 +0.37"]}, "references": {"Al_Hf(-1)": "One Al lies on a 7-fold site of Hf, with 6 O at 1.89 to 2.12 Å."}, "primitive_cell_Å": ["0.0000 5.0511 0.0000", "-0.0077 0.0000 5.0781", "5.2654 0.0000 -0.0080"], "supercell_matrix": [[-2, 1, -1], [1, -2, -1], [-1, -2, 1]], "nearest_image_Å": 12.5}, "run_times": ["r²SCAN relaxation in VASP, with core levels and a triplet's single point, 2 runs (143 to 144 atoms): 996 to 1,151 s each on 16 vCPUs (AMD EPYC, Intel Xeon).", "r²SCAN relaxation of the perfect cell in VASP, with core levels (144 atoms): 748 s on 16 vCPUs (AMD EPYC).", "r²SCAN single point in VASP, and its Bader charges in critic2, 3 runs (143 to 144 atoms): 179 to 247 s each on 16 vCPUs (AMD EPYC, Intel Xeon).", "r²SCAN single points without a core hole and with each, in VASP, from a semilocal warm-up, 4 runs (143 to 144 atoms): 366 to 1,094 s each on 16 vCPUs (AMD EPYC).", "HSE06 single point without a core hole, in VASP, from a semilocal warm-up, 3 runs (143 to 144 atoms): 1,276 to 1,790 s each on 16 vCPUs (AMD EPYC).", "HSE06 single point with a core hole, in VASP, from a semilocal warm-up, 9 runs (143 to 144 atoms): 953 to 1,680 s each on 16 vCPUs (AMD EPYC, Intel Xeon).", "PBEsol single points without a core hole and with each, in VASP, from a semilocal warm-up, 4 runs (143 to 144 atoms): 208 to 535 s each on 16 vCPUs (AMD EPYC).", "PBEsol single point without a core hole, in VASP, from a semilocal warm-up (144 atoms): 122 s on 16 vCPUs (AMD EPYC)."]}